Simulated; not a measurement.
{"formula": "Sr4In2N", "space_group": "I4_1/amd", "property": "electron–phonon coupling and superconductivity", "method": {"name": "An attempt at harmonic phonons and their coupling to the electrons by linear response in r²SCAN, without spin–orbit coupling", "program": "dft", "known_error": "In our tests, several metals that have been made had an imaginary phonon in PBEsol, and of the 48 that didn't, three had one in r²SCAN."}, "structure": {"origin_choice": 2, "cell": {"a": 5.237, "c": 30.694}, "sites": [["Sr", "8e", 0, 0.25, 0.1253], ["Sr", "8e", 0, 0.25, 0.793], ["In", "8e", 0, 0.25, 0.2835], ["N", "4a", 0, 0.75, 0.125]], "relaxed_in": "r²SCAN", "starting_structure": "a calculated one from the Materials Project"}, "values": {"electron_phonon_coupling_lambda": null, "superconducting_temperature_K": null}, "ground_state": {"method": "r²SCAN", "program": "dft", "energy_above_hull_meV_per_atom": 0, "magnetic_order": "none"}, "notes_on_the_results": {"notes": ["No value is given. Its phonons are real at the calculated wavevectors but come out imaginary between them, as they do in a crystal that is nearly unstable, or on a mesh that is too coarse. One such is 1.5i meV, at q = (0.5, 0.5, 0.33) in the reciprocal axes of the cell that is given, which may be a real instability or the interpolation's fault. No larger mesh was tried, by our limits on a calculation's memory and time."]}, "run_times": {"this_property": ["r²SCAN single point, 2 runs (14 atoms): 15 s (25 k-points) and 29 s (200 k-points) on 4 vCPUs (AMD EPYC).", "r²SCAN relaxation (14 atoms, 100 k-points, 2 steps): 8 s on 16 vCPUs (AMD EPYC).", "r²SCAN DFPT electron–phonon coupling with its ground state, Boltzmann resistivity and Eliashberg equations, stopped early after an imaginary phonon (14 atoms, 72 k-points, 9-point q-mesh): 89 min on 60 vCPUs (AMD EPYC).", "Together these used 90 vCPU-hours."]}}